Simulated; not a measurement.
{"formula": "ZnSb2Te", "space_group": "R3m", "property": "relaxed structure and formation energy", "method": {"name": "r²SCAN+rVV10", "program": "dft", "known_error": "On layered crystals in our tests, it missed measured formation enthalpies by 0.08 eV per atom and volumes by 1.9% on average. Its competing phases and elements may have used any of our builds. Put on one zero, their energies agreed within 0.13 meV per atom in nine of ten, but about one magnetic run in fifty ended in another state."}, "notes": ["A learned potential took the relaxation's first steps, and DFT finished it. No distortion of lower symmetry was looked for, except any that an order of spins or orbitals brings, so the crystal may be unstable against one.", "The hull is built from a list of measured and predicted phases of these elements, in the same method. Most of those were relaxed by a learned potential and then loosely by DFT, which in a few left the potential's cell as it was.", "A label such as Sb1 counts that element's sites, in the structure's order.", "The formation energy is relative to hcp Zn, rhombohedral Sb and trigonal Te.", "Our list of phases has no other structure of this formula, so none was compared.", "Without spin–orbit coupling, a narrow gap in r²SCAN+rVV10 of a compound of Sb, Te, Hg or Tl can be too wide as well as too narrow."], "caution": "Some of these results are doubtful; see the notes after them.", "structure": {"cell": {"a": 4.241, "c": 23.973}, "sites": [["Zn", "3a", 0, 0, 0], ["Sb", "3a", 0, 0, 0.1126], ["Sb", "3a", 0, 0, 0.8432], ["Te", "3a", 0, 0, 0.6296]], "relaxed_in": "r²SCAN+rVV10", "before_relaxation": {"source": "a calculated one from the Alexandria database", "space_group": "R3m", "cell": {"a": 4.313, "c": 24.111}, "sites": [["Zn", "3a", 0, 0, 0], ["Sb", "3a", 0, 0, 0.114], ["Sb", "3a", 0, 0, 0.8446], ["Te", "3a", 0, 0, 0.6292]]}}, "values": {"formation_energy_eV_per_atom": -0.178, "energy_above_hull_meV_per_atom": 89, "cohesive_energy_eV_per_atom": 2.62, "band_gap_eV": 0.08, "gap_is_direct": false, "least_direct_gap_eV": 0.39, "density_g_per_cm3": 5.82, "volume_Å3_per_atom": 31.12, "magnetic_order": "none", "formation_energy_with_spin_orbit_eV_per_atom": -0.173, "band_gap_with_spin_orbit_eV": 0.0, "states_at_fermi_level_with_spin_orbit_per_eV_per_atom": 0.008, "dimensions_of_bonding": 2, "is_polar": true, "nearest_neighbours_Å": {"Zn–Te": 2.6, "Zn–Sb": 2.7, "Sb–Sb": 2.89}, "neighbours": {"Zn": "3 Te at 2.60 Å and 1 Sb at 2.70 Å [ZnTe₃Sb tetrahedron]", "Sb1": "1 Zn at 2.70 Å and 3 Sb at 2.89 Å", "Sb2": "3 Sb at 2.89 Å [trigonal pyramid]", "Te": "3 Zn at 2.60 Å [TeZn₃ trigonal pyramid]"}, "lowest_mixture_of_other_formulas": [{"formula": "ZnTe", "space_group": "F-43m", "share_of_atoms": 0.5, "formation_energy_eV_per_atom": -0.534, "structure_is_from": "the Materials Project"}, {"formula": "Sb", "share_of_atoms": 0.5}], "energy_above_that_mixture_meV_per_atom": 89}, "notes_on_the_results": {"notes": ["The values with spin–orbit coupling rest on a further run, with no atom moved. All the others leave it out. The states at the Fermi level that it has with the coupling are averaged over about 0.1 eV, and the mesh of k-points doesn't resolve so few.", "With a gap as narrow as this crystal's, r²SCAN+rVV10 can put the wrong valley lowest, as it does in Ge.", "Through its 3 Te, Zn shares corners with 6 Zn (Zn–Te–Zn 109°). That count leaves out Sb.", "The strongest bonds, judged by their lengths, form layers, and the shortest contact between those is Zn–Sb at 3.76 Å.", "No moments survive from a start with parallel spins.", "The band gap is indirect, from a point near k = (0.03, 0.03, 1.5) to a point near k = (0, 0.32, 0.46). The least direct gap lies at a point near k = (0.03, 0, 1.5). Here k is in the reciprocal axes of the conventional cell.", "With spin–orbit coupling it has no gap, as the valence and conduction bands overlap by at least 0.07 eV."]}, "run_times": {"relaxation_and_ground_state": ["The learned potential PET-MAD, first guess at the structure, which DFT may not use (4 atoms): 16 s on 4 vCPUs (AMD EPYC).", "r²SCAN+rVV10 single point, 5 runs (4 atoms): from 6 s (108 k-points, light settings) to 9 s (108 k-points, spin-polarised, light settings) on 4 vCPUs (AMD EPYC), summing to 38 s.", "r²SCAN+rVV10 relaxation, 2 runs (4 atoms, 7 steps): 16 s (196 k-points) and 29 s (392 k-points) on 4 vCPUs (AMD EPYC).", "r²SCAN+rVV10 single point with band energies, 4 runs (4 atoms, 242 k-points): from 12 s (bands at 50 k-points) to 18 s (bands at 151 k-points) on 4 vCPUs (AMD EPYC), summing to 57 s.", "r²SCAN+rVV10+SOC single point with band energies (4 atoms, 108 k-points, bands at 9 k-points): 14 s on 4 vCPUs (AMD EPYC).", "r²SCAN+rVV10+SOC single point with density of states (4 atoms, 1,323 k-points): 48 s on 16 vCPUs (AMD EPYC).", "Together these used 24 vCPU-minutes."]}}